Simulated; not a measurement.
{"formula": "C14H14N4O6", "space_group": "P-1", "property": "orbital make-up of the electronic states", "method": {"name": "r²SCAN+rVV10, with Löwdin's projections of the states", "program": "our DFT code", "known_error": "In our tests on 61 crystals, our DFT code and VASP agreed within 0.05 eV on a centre and 1 point on a share nine times in ten, but another choice of orbitals often changes a share by 10 to 60% of itself, and typically moves a centre by 0.1 eV, or by 0.3 for an early metal's d and 0.7 for a metal's p."}, "notes": ["Our DFT code projects the states on free atoms' orbitals, made orthogonal by Löwdin's method, and our own script averages over energy, so counts and shares are approximate.", "A shell's centre is the mean energy of the middle 80% of its filled states, over all its element's atoms, and its marks are the means around their 10% and 90% points. Its count includes its share of the bonds, so a formally empty shell has one too.", "What a shell has below the lowest energy that is counted, as in the 2s bands of N, O and F, is left out, so its count can be short.", "Energies are from the valence-band top, and states are counted down to −12 eV. A shell may have gaps between its marks, so its centre is a mean and needn't be a level. Weight in a distant band can pull a mark far out, and the centre too.", "The shares of the highest filled and the lowest empty state are means over any states that are degenerate with them. Those within 0.3 eV can differ, since a flatter band nearby can outweigh that state.", "The rest of the states lies in shells that aren't named, such as most elements' outer s, or in no orbital, as between the atoms."], "caution": "The crystal's structure or ground state is in some doubt; see the notes after the results.", "structure": {"cell": {"a": 6.405, "b": 6.596, "c": 8.953, "alpha": 89.12, "beta": 85.43, "gamma": 64.46}, "sites": [["C", "2i", 0.0415, 0.161, 0.2564], ["C", "2i", 0.0273, 0.5822, 0.5394], ["C", "2i", 0.0989, 0.3132, 0.3265], ["C", "2i", 0.137, 0.8815, 0.6749], ["C", "2i", 0.2562, 0.7705, 0.5419], ["C", "2i", 0.4, 0.3506, -0.0048], ["C", "2i", 0.5085, 0.5723, 0.144], ["H", "2i", 0.1292, 0.0782, 0.1509], ["H", "2i", 0.2395, 0.3507, 0.2805], ["H", "2i", 0.2142, 0.4604, 1.0202], ["H", "2i", 0.3267, 0.6881, 0.1743], ["H", "2i", 0.3969, 0.8029, 0.4893], ["H", "2i", 0.4222, 0.1786, -0.02], ["H", "2i", 0.3898, 0.4361, 0.7622], ["O", "2i", 0.09, 0.142, 0.8576], ["O", "2i", 0.3618, 0.0748, 0.6791], ["O", "2i", 0.525, 0.3524, 0.1197], ["N", "2i", 0.2019, 0.6233, 0.4755], ["N", "2i", 0.2012, 0.0433, 0.7422]], "relaxed_in": "r²SCAN+rVV10", "starting_structure": "a measured one from the Crystallography Open Database"}, "values": {"filled_shells": {"C 2p": {"electrons_per_atom": 2.7, "centre_eV": -5.36, "lower_mark_eV": -9.8, "upper_mark_eV": -1.7}, "H 1s": {"electrons_per_atom": 0.7, "centre_eV": -5.59, "lower_mark_eV": -10.0, "upper_mark_eV": -2.1}, "O 2p": {"electrons_per_atom": 4.4, "centre_eV": -3.83, "lower_mark_eV": -8.7, "upper_mark_eV": -1.1}, "N 2p": {"electrons_per_atom": 2.6, "centre_eV": -5.38, "lower_mark_eV": -8.9, "upper_mark_eV": -1.1}}, "shares_within_0.3_eV_of_the_valence_band_top_percent": {"O 2p": 63, "C 2p": 21, "H 1s": 11, "N 2p": 1, "the rest": 4}, "shares_within_0.3_eV_of_the_conduction_band_bottom_percent": {"C 2p": 41, "O 2p": 34, "N 2p": 22, "the rest": 3}, "shares_of_the_highest_filled_state_percent": {"O 2p": 63, "C 2p": 22, "H 1s": 10, "N 2p": 1, "the rest": 3}, "shares_of_the_lowest_empty_state_percent": {"C 2p": 43, "O 2p": 32, "N 2p": 22, "the rest": 2}}, "ground_state": {"method": "r²SCAN+rVV10", "program": "our DFT code", "energy_above_hull_meV_per_atom": 429, "magnetic_order": "none"}, "notes_on_the_results": {"notes": ["The remaining notes are on the crystal's structure and ground state.", "Its volume ends 7% smaller than in the measured structure from which it began. The calculation leaves out thermal and zero-point expansion.", "In our tests on crystals of molecules, so narrow a gap in r²SCAN+rVV10 was typically 25 to 40% narrower than HSE06's, which may itself be too narrow."]}, "run_times": {"this_property": ["Our DFT code, r²SCAN+rVV10 single point with density of states (38 atoms, 75 k-points, 700-point k-mesh for the density of states): 2.2 min on 16 vCPUs (Intel Xeon)."]}}